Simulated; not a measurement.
{"fragment": "CH3CH2CH2CH2", "formula": "C4H9", "face": "HfSi(210)", "about": "Part of a network of reactions for the thermal atomic layer deposition of HfSi on itself. The slab was cut from the crystal at rev-vdW-DF2's lattice (a = 6.878, b = 3.778, c = 5.234 Å), and is 6.0 Å thick, with its lowest 42% of atoms held and Si outermost. In rev-vdW-DF2 it had the lowest surface energy of 39 endings of 9 low-index faces that aren't polar, each in its smallest cell, at chemical potentials midway between those of the film's equilibria with its two neighbouring solids. In rev-vdW-DF2's tests of this slab with Cl, CO and an adatom, a finer k-mesh than the energies' moved an energy of adsorption by up to 0.004 eV (0.2%), a wider cell (where the site was the same) by 0.009 eV (0.5%), and more held layers by 0.07 eV (4.1%), where the percentages are of those energies' mean size.", "method": "Plane-wave PAW DFT. rev-vdW-DF2 made the structures and vibrations, from starts that learned potentials proposed, and r²SCAN+rVV10, optB88-vdW and RPBE are single points on those structures. optB88-vdW is close kin to rev-vdW-DF2, so their agreement shows little, and RPBE has no dispersion, so it binds large fragments too weakly. A star marks what is adsorbed. Each fragment is alone in its cell on a clean face, where a film that grows is crowded and rough. Energies are electronic, with no zero-point energy unless they say so. The slab is Hf24Si24, with its lowest 20 atoms held, in a cell of 1.07 nm² by 25 Å, with a dipole correction. Its k-mesh is 2×2 shifted for structures and 3×3 for energies, which are extrapolated from a Gaussian smearing of 0.2 eV. Each energy had a search for lower electronic states. rev-vdW-DF2's also tested for a magnet, and the other methods have spin only where it found one. Free molecules and solids were relaxed in rev-vdW-DF2 too, in cells and meshes of their own, and each method has one cutoff for them and the slab. Atoms count as bonded within 1.22 times the sum of their covalent radii plus 0.1 Å, and hollows of different stacking aren't told apart. Wavenumbers are with the slab held still, so by the reduced mass the stretch of a bond to one of its atoms is too low, by up to about half where that atom is much the lighter.", "search": "The learned potential PET-MAD relaxed 112 starts, which were made by docking it at random sites. It then tried 64 changes to the lowest. Another learned potential relaxed 144 more starts. DFT relaxed 5 of the proposed structures.", "known_errors": ["Against 9 binding energies of H, O and small molecules on Ru, Rh and Ir, derived from measurements, the mean absolute error was 0.33 eV (29% of the mean size) in rev-vdW-DF2, 0.49 (43%) in r²SCAN+rVV10, 0.33 (29%) in optB88-vdW and 0.29 (25%) in RPBE. In rev-vdW-DF2, all of them were too strong. RPBE's error is mostly that of NH₃ and two alkanes, which it binds too weakly or not at all. In rev-vdW-DF2, 7 differences between them of over 0.2 eV (0.61 on average) were 25% off, and 100% had the right sign. So rev-vdW-DF2 missed our pass mark (0.2 eV and 25%, with differences under 50% off and 85% right in sign). Trends between faces are barely tested. No measured case had a halogen, a precursor or a large ligand, or was on Mo or a compound.", "A random 75 early fragments were searched again, about three times as hard and from another seed. In rev-vdW-DF2 that found a state over 0.1 eV lower (3% of a mean formation energy) in 6 of them, by at most 0.8 eV. The larger ones among them had had about 50 to 65 starts on PET-MAD, where later ones have 112."], "first_starts_that_became_something_else_on_PET-MAD": {"CH3CH2CHCH2* + H*": 1}, "formation_energy_eV": {"reaction": "4 CH4(g) → CH3CH2CH2CH2* + 3.5 H2(g)", "rev-vdW-DF2": 2.16, "r²SCAN+rVV10": 2.4, "optB88-vdW": 2.13, "RPBE": 3.57, "range": "1.44 eV, 56% of their mean size (0.27 eV without RPBE)", "signs": "agree"}, "in_rev-vdW-DF2": {"bonded": "C to 1 Hf and 1 Si; H to 1 Hf", "bonds_to_the_slab_Å": {"C1–Si(s)": [1.97], "C1–Hf(s)": [2.81], "H2–Hf(s)": [2.22]}, "own_bonds_Å": {"C1–C4": 1.54, "C4–C7": 1.53, "C7–C10": 1.53}, "bader_charge_e": -0.69, "bader_charges_e": {"C1": -0.6, "C4": 0.05, "C7": 0.06, "C10": -0.04}, "work_function_eV": {"clean": 4.4, "with_it": 3.66}, "d_band_centre_of_the_bonded_atoms_when_clean_eV": 1.36, "largest_move_of_a_slab_atom_Å": 0.09, "wavenumbers_cm-1": "46 91 105 151 161 232 305 324 430 463 649 761 815 859 951 1002 1026 1071 1153 1185 1242 1270 1299 1324 1331 1386 1409 1419 1430 1484 2570 2780 2848 2852 2920 2934 2947 2963 3000", "poses_and_their_eV_above_it_on_the_structures_mesh": [["C to 1 Hf and 1 Si; H to 1 Hf", 0.0], ["C to 1 Hf and 1 Si; H to 1 Hf", 0.04], ["C to 1 Hf", 0.11], ["C to 1 Hf", 0.15]], "structure_Å": "C1 0.00 0.00 1.73; H2 1.14 0.01 1.69; H3 -0.22 0.95 2.24; C4 -0.38 -1.20 2.61; H5 0.41 -1.34 3.38; H6 -0.37 -2.14 2.01; C7 -1.72 -1.08 3.34; H8 -1.76 -1.88 4.10; H9 -1.74 -0.13 3.90; C10 -2.99 -1.19 2.49; H11 -3.89 -1.29 3.12; H12 -2.96 -2.12 1.87; H13 -3.14 -0.28 1.88; Hf(s) 1.78 0.05 -0.44; Si(s) -0.97 0.00 0.02"}, "run_times": ["a search for a fragment's poses with the learned potential PET-MAD (61 atoms): 263 s on 16 vCPUs (AMD EPYC).", "relaxations with a learned potential, and not DFT (61 atoms): 22 s on one shared H100.", "rev-vdW-DF2 relaxation of a slab, 6 runs (48 to 61 atoms): 69 to 511 s each on 16 vCPUs (AMD EPYC, Intel Xeon).", "rev-vdW-DF2 single point on a slab, with a search for lower electronic states, 3 runs (48 to 61 atoms): 46 to 333 s each on 16 vCPUs (AMD EPYC, Intel Xeon).", "r²SCAN+rVV10 single point on a slab, with a search for lower electronic states, 2 runs (48 to 61 atoms): 94 to 200 s each on 16 vCPUs (AMD EPYC, Intel Xeon).", "optB88-vdW single point on a slab, with a search for lower electronic states, 2 runs (48 to 61 atoms): 55 to 125 s each on 16 vCPUs (Intel Xeon).", "RPBE single point on a slab, with a search for lower electronic states, 2 runs (48 to 61 atoms): 33 to 75 s each on 16 vCPUs (AMD EPYC, Intel Xeon).", "rev-vdW-DF2 force constants of an adsorbate by finite differences in the DFT code, 3 runs (61 atoms): 300 to 1,143 s each on 16 vCPUs (AMD EPYC, Intel Xeon)."]}